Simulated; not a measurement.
{"formula": "Y6GeAs2Te3", "space_group": "C2/m", "property": "electric field gradients and quadrupole couplings", "method": {"name": "r²SCAN+rVV10", "program": "dft", "known_error": "In our tests on 74 crystals, 83 quadrupole couplings of various elements lay typically 10% from the measured ones, and within 25% four times in five, though small ones can be far off."}, "notes": ["The gradients are for atoms at rest. Vzz is the tensor's principal value of largest size. A coupling is the size of eQVzz/h, for the isotope's tabulated quadrupole moment Q (Stone, IAEA, INDC(NDS)-0833, 2021). A site's number counts its element's sites in the structure's order.", "Spin–orbit coupling is left out, which can move the gradients at and beside Te. In our tests it moved some heavy elements' by next to nothing, and Bi's in Bi₂Se₃ by over half."], "caution": "Some of these results are doubtful; see the notes after them.", "values": {"sites": {"Y1": {"Vzz_1e21_V_per_m2": -1.57, "asymmetry": 0.21}, "Y2": {"Vzz_1e21_V_per_m2": -1.58, "asymmetry": 0.2}, "Ge": {"Vzz_1e21_V_per_m2": 0.77, "asymmetry": 0.06, "isotope": "73Ge", "quadrupole_coupling_size_MHz": 3.63, "highest_NQR_line_MHz": 0.604}, "As": {"Vzz_1e21_V_per_m2": 0.98, "asymmetry": 0.04, "Vzz_axis": "at 57° to its shortest bond (to Y)", "isotope": "75As", "quadrupole_coupling_size_MHz": 7.4, "highest_NQR_line_MHz": 3.7}, "Te1": {"Vzz_1e21_V_per_m2": 2.47, "asymmetry": 0.02}, "Te2": {"Vzz_1e21_V_per_m2": 2.11, "asymmetry": 0.26}}}, "structure": {"cell": {"a": 7.278, "b": 12.604, "c": 7.436, "beta": 109.03}, "sites": [["Y", "4i", 0.2575, 0, 0.7803], ["Y", "8j", 0.2382, 0.1654, 0.2193], ["Ge", "2a", 0, 0, 0], ["As", "4g", 0, 0.3335, 0], ["Te", "2d", 0, 0.5, 0.5], ["Te", "4h", 0, 0.1676, 0.5]], "relaxed_in": "r²SCAN+rVV10", "starting_structure": "a calculated one from the Alexandria database"}, "ground_state": {"method": "r²SCAN+rVV10", "program": "dft", "energy_above_hull_meV_per_atom": 0, "magnetic_order": "none"}, "notes_on_the_results": {"notes": ["At As, a coarser mesh of k-points changes the gradient by 14%.", "By Löwdin's projections, As's p orbital along the axis of Vzz holds 1.37 electrons, and the two across it 1.36 each on average. These counts move charge from anions to cations, so they compare only between sites with like neighbours, and to about 0.03 electron. In our tests an imbalance of under 0.2 electron followed the gradient poorly.", "At Y1, Y2, Ge, Te1 and Te2, a coarser mesh of k-points may change the gradient by up to a quarter, or by 0.04 × 10²¹ V/m² where it is small."]}, "run_times": {"this_property": ["r²SCAN+rVV10 single point with electric field gradients, 2 runs (12 atoms): 18 s (288 k-points) and 33 s (648 k-points) on 16 vCPUs (AMD EPYC).", "r²SCAN+rVV10 single point (12 atoms, 288 k-points): 25 s on 16 vCPUs (AMD EPYC).", "Together these used 20 vCPU-minutes."]}}